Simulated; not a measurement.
{"formula": "Ca3Al2O6", "space_group": "I4/mmm", "property": "point defect", "of": {"defect": "interstitial Ca"}, "method": {"name": "HSE06 supercell at one k-point, with the atoms held where r²SCAN left them after a search in PBEsol, and corrected for its size", "program": "VASP 6.6.1, with our DFT code for the band gap and the permittivities, and pydefect 0.10.1 for the correction"}, "notes": ["Charges from +2 to 0 were calculated, in a supercell of 99 atoms whose images lie 11.0 Å apart. There, at one mean-value k-point, away from Γ, VASP relaxed seven defect structures with PBEsol, and then, with r²SCAN, the best at each charge that the defect held. A relaxation stops, often at its first step in the second functional, once it is predicted to gain under 4 meV more in the first or 8 meV in the second, and that gain is counted. One that runs out of steps may have up to 50 meV left. The size correction (after Kumagai and Oba) uses a static permittivity of 12.1 to 17.3 by axis.", "Only its likeliest places were calculated, so a lower one may have been missed. Only the nearest neighbours are listed, so longer bonds may be left out.", "The remaining notes are on the crystal's structure and ground state.", "The gap in r²SCAN is typically 20 to 30% too narrow, by our tests."], "caution": "Some of these results are doubtful; see the notes after them.", "values": {"host_band_gap_eV": 4.21, "stable_charges": [2, 1, 0], "further_charges_may_be_stable": true, "transition_levels": [{"charges": "+2/+1", "above_valence_band_eV": 3.35, "below_conduction_band_eV": 0.85}, {"charges": "+1/0", "above_valence_band_eV": 3.69, "below_conduction_band_eV": 0.52}]}, "structure": {"cell": {"a": 3.655, "c": 18.892}, "sites": [["Ca", "2a", 0, 0, 0], ["Ca", "4e", 0, 0, 0.1829], ["Al", "4e", 0, 0, 0.3975], ["O", "4e", 0, 0, 0.3031], ["O", "8g", 0, 0.5, 0.0832]], "relaxed_in": "r²SCAN", "starting_structure": "a calculated one from the Open Quantum Materials Database"}, "ground_state": {"method": "r²SCAN", "program": "our DFT code", "energy_above_hull_meV_per_atom": 42, "magnetic_order": "none"}, "notes_on_the_results": {"notes": ["VASP then ran HSE06 on three of the defect's structures and on the perfect cell, with the atoms held. Those are the states that were stable in r²SCAN or might become so, and the hybrid hasn't tested any other charge. The valence-band top is the perfect cell's highest level, moved by r²SCAN's step from its k-point to the true top, and the gap of 4.2 eV is HSE06's by our DFT code.", "As the Fermi level rises through the gap, the defect's charge goes from +2 to +1, then 0. (+2/+1) lies 3.35 eV above the valence-band top and 0.85 eV below the conduction-band bottom. (+1/0) lies 3.69 eV above the valence-band top and 0.52 eV below the conduction-band bottom. No negative state was found to be stable in the gap.", "Counting from the valence-band top, the study from r²SCAN's energies, in the same gap, has (+2/+1) at 3.31 eV; (+1/0) at 3.75 eV.", "At a charge of +2, it has 6 O at 2.25 to 2.50 Å and 4 Ca at 2.67 Å. At a charge of +1, with one unpaired electron, it has 6 O at 2.26 to 2.46 Å and 4 Ca at 2.68 Å. At a charge of 0, it has 6 O at 2.25 to 2.44 Å and 4 Ca at 2.69 Å, and 2 O atoms have moved 0.7 Å towards it.", "No run was made at a negative charge, since the search stops where PBEsol shows no level of the defect's own for more electrons, so such a state isn't ruled out. Not every starting structure settled in the search for a distortion that traps an electron at a charge of +2, so a lower state at a charge of +1 may have been missed.", "HSE06 often makes so wide a gap too narrow, by a few tenths of an eV or, in the widest, by over 2 eV, so levels may lie further from one edge or both than is given, and one just inside the true gap may be missed."], "on_the_method": {"known_error": "This sort of defect wasn't checked systematically, but donors' levels deeper than 0.1 eV were 0.3 eV from measured ones on average, and anion vacancies' 0.5 eV."}}, "run_times": {"this_property": ["Our DFT code, r²SCAN single point (11 atoms, 100 k-points): 6 s on 4 vCPUs (Intel Xeon Platinum 8488C).", "Our DFT code, HSE06 single point with band energies (11 atoms, 49 k-points, bands at 1 k-point): 10 s on 16 vCPUs (AMD EPYC).", "Our DFT code, r²SCAN single point with band energies (11 atoms, 144 k-points, bands at 4 k-points): 5 s on 4 vCPUs (Intel Xeon 6975P-C).", "Our DFT code, r²SCAN DFPT Γ-point phonons, permittivity and Born charges with their ground state (11 atoms, 100 k-points, further k-points of its own for the field's response): 15 s on 16 vCPUs (AMD EPYC).", "pydefect, finite-size charge corrections, 9 runs: 2 to 3 s each on 4 vCPUs, summing to 23 s.", "Its runs, timed or not, include those on the perfect crystal, and the semilocal search for the defect's structures."]}}